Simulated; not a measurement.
{"material": "amorphous Ca₄₅Ni₂₂Zr₂₀B₁₃", "family": "amorphous metals", "design": {"base": "Ca", "second": "B", "second_percent": 13, "third": "Zr", "third_percent": 20, "fourth": "Ni", "fourth_percent": 22}, "nominal_atomic_percent": {"B": 13.0, "Ca": 45.0, "Ni": 22.0, "Zr": 20.0}, "method": "One cell of this glass, which learned potentials quenched from the melt and DFT then relaxed. One cell's values scatter about the glass's. So fast a quench leaves more disorder than a real glass has, and the composition may really crystallise or unmix. VASP then calculated the cells in r²SCAN at one k-point, without spin. A cell counts as relaxed if no force is over 0.15 eV/Å. For the moduli, our DFT code relaxed the atoms of this cell further, to a tolerance of 0.01 eV/Å, in r²SCAN at one k-point, at VASP's volume and with spin treated as in VASP. Atoms moved by up to 0.41 Å, so the moduli are of a slightly different structure from the other values'. Our DFT code then relaxed the atoms again under each of six strains, at ±1%. A cell gives no moduli if an atom then moves by over 0.15 Å. One k-point is coarse for a metal, so a finer mesh could move the moduli either way. The moduli are Voigt's averages, an upper bound. Neighbours are counted within the mean of their solid-angle shells (but within 0.4 Å of the sum of their covalent radii for a pair of B or P with B, Si, P or Ge), and their means are over the atoms. The mean bond length averages each kind of bond's median. The formation energy is from the elements' crystals and molecules, whose runs had their own cutoff and k-meshes, with no correction.", "check_against_measurements": {"summary": "Against measurements on amorphous metals, this method's mean error, and its root-mean-square error in a change, were: density 3% high and 9% (31 cases); Young's modulus 9% low and 17% (58 cases, and 2 with no value). Over amorphous materials of all sorts, they were 1% high and 2% for 50 bond lengths, and 1% high and 13% for 53 coordination numbers. No formation energy or thermal conductivity was compared. Magnetisations were compared almost only for alloys rich in Fe, Co and Ni. The spins start parallel, so a dilute alloy can keep a moment here and really be no ferromagnet, as Co₄₅Y₅₅ did, with 0.12 T. Moduli for which DFT relaxed the atoms under strain, as here, weren't compared with measurements. In those that were, a learned potential proposed how the atoms shift, which relaxes them less fully, and so gives stiffer values. So this record's method is probably further below measured moduli, on average, than that comparison shows.", "properties": {"density": {"bar": "missed, with an error in a change of 9%, against a bar of 5.5% and 80% for predicting no change", "least_change_taken_as_resolved": "10%"}, "Young's modulus": {"bar": "unchecked", "least_change_taken_as_resolved": "22%"}}}, "caution": "Some of these results are doubtful; see the notes after them.", "atoms_in_the_cell": {"B": 12, "Ca": 43, "Ni": 21, "Zr": 19}, "density_g_per_cm3": 3.257, "youngs_modulus_gpa": 27.361, "mean_coordination": 11.305, "mean_bond_length_angstrom": 3.194, "formation_energy_ev_per_atom": -0.052, "bulk_modulus_gpa": 28.816, "shear_modulus_gpa": 10.196, "failures": [], "structure_from_the_learned_potential": {"cubic_cell_side_angstrom": 13.658, "positions_angstrom": {"B": [[1.775, 1.638, 10.669], [4.538, 13.192, 8.694], [4.746, 11.573, 12.033], [1.176, 2.734, 9.431], [4.395, 10.547, 10.803], [13.534, 8.077, 5.083], [13.433, 9.529, 12.46], [1.464, 12.343, 12.765], [13.107, 8.56, 6.641], [12.985, 4.81, 5.765], [4.977, 0.571, 9.95], [1.032, 4.396, 9.06]], "Ca": [[6.628, 8.938, 7.869], [9.731, 6.628, 11.37], [10.619, 9.372, 5.468], [11.784, 13.137, 4.772], [5.607, 10.871, 4.704], [3.593, 5.198, 8.099], [1.255, 1.399, 4.049], [3.733, 7.804, 10.498], [9.55, 10.668, 9.502], [0.662, 10.633, 5.184], [2.378, 5.07, 4.399], [8.409, 12.283, 6.538], [11.716, 2.993, 4.202], [8.735, 13.183, 2.625], [7.236, 4.739, 7.889], [5.673, 11.687, 0.926], [12.619, 0.165, 0.673], [8.089, 2.308, 4.903], [8.203, 13.076, 12.441], [9.873, 6.081, 4.132], [3.113, 13.055, 6.304], [5.857, 4.703, 11.286], [10.221, 3.43, 0.536], [3.784, 8.29, 1.875], [2.542, 1.327, 13.462], [11.342, 13.306, 10.97], [8.967, 2.677, 10.525], [6.56, 9.266, 12.091], [1.952, 11.739, 1.949], [10.854, 0.983, 7.734], [11.044, 4.766, 7.676], [11.828, 10.707, 2.218], [4.921, 0.74, 3.067], [2.926, 8.332, 6.005], [4.722, 2.791, 5.855], [10.76, 10.013, 12.791], [8.386, 9.199, 2.269], [6.335, 2.086, 13.576], [12.875, 2.951, 11.152], [6.096, 6.453, 4.537], [0.146, 3.868, 1.035], [7.494, 5.967, 0.895], [3.759, 4.728, 0.921]], "Ni": [[3.389, 12.39, 13.295], [13.655, 11.202, 13.454], [5.345, 2.91, 9.23], [5.665, 11.996, 7.399], [0.035, 13.527, 6.644], [12.486, 7.809, 12.612], [1.19, 8.067, 3.614], [12.296, 8.216, 3.271], [12.3, 9.163, 10.472], [1.234, 11.609, 8.183], [0.908, 8.398, 11.299], [8.457, 13.557, 9.528], [12.113, 6.829, 5.798], [1.563, 6.199, 9.95], [1.52, 6.405, 1.761], [4.099, 1.927, 11.193], [5.258, 13.497, 12.12], [6.086, 0.166, 5.662], [0.548, 0.134, 11.709], [12.159, 5.336, 12.706], [6.577, 1.365, 10.768]], "Zr": [[12.856, 6.399, 10.387], [0.423, 0.393, 9.012], [11.447, 6.827, 1.022], [13.248, 6.021, 3.611], [0.253, 11.271, 10.731], [0.834, 8.858, 8.767], [2.463, 3.948, 11.087], [0.379, 6.204, 7.36], [2.575, 10.136, 12.464], [3.679, 10.761, 8.565], [6.564, 0.959, 8.086], [12.511, 11.211, 7.818], [3.013, 12.952, 10.686], [6.183, 12.08, 10.003], [11.52, 8.124, 8.315], [3.237, 1.721, 8.642], [1.081, 6.363, 12.866], [0.376, 8.679, 1.172], [0.448, 3.05, 7.119]]}}, "structure_relaxed_by_dft": {"cubic_cell_side_angstrom": 13.493, "positions_angstrom": {"B": [[1.786, 1.643, 10.483], [4.492, 13.017, 8.632], [4.718, 11.493, 11.968], [1.158, 2.758, 9.268], [4.413, 10.341, 10.851], [13.302, 7.964, 5.099], [13.304, 9.373, 12.371], [1.454, 12.24, 12.604], [12.808, 8.53, 6.602], [12.725, 4.695, 5.706], [4.917, 0.529, 9.918], [1.028, 4.387, 8.842]], "Ca": [[6.579, 8.772, 7.826], [9.576, 6.502, 11.261], [10.451, 9.255, 5.393], [11.72, 12.967, 4.617], [5.609, 10.683, 4.647], [3.603, 5.204, 7.974], [1.295, 1.431, 3.925], [3.73, 7.644, 10.55], [9.382, 10.558, 9.377], [0.697, 10.442, 5.078], [2.472, 5.034, 4.298], [8.345, 12.093, 6.422], [11.539, 2.899, 4.165], [8.564, 12.997, 2.689], [7.24, 4.818, 7.733], [5.636, 11.416, 0.949], [12.382, 0.195, 0.635], [7.989, 2.324, 4.764], [8.114, 12.992, 12.387], [9.744, 5.965, 4.121], [3.149, 12.872, 6.218], [5.799, 4.615, 11.114], [9.992, 3.345, 0.59], [3.736, 8.19, 1.929], [2.478, 1.404, 13.294], [11.181, 13.079, 10.795], [8.915, 2.68, 10.411], [6.588, 9.077, 11.983], [1.881, 11.681, 1.944], [10.733, 0.937, 7.581], [10.908, 4.634, 7.608], [11.569, 10.603, 2.158], [4.861, 0.682, 2.954], [3.068, 8.268, 6.023], [4.744, 2.804, 5.745], [10.551, 9.848, 12.602], [8.307, 9.027, 2.249], [6.205, 2.136, 13.429], [12.659, 2.863, 11.026], [6.065, 6.387, 4.467], [0.052, 3.799, 1.022], [7.332, 5.867, 0.892], [3.659, 4.718, 0.841]], "Ni": [[3.384, 12.336, 13.216], [13.438, 11.113, 13.242], [5.374, 2.971, 8.93], [5.602, 11.769, 7.372], [0.07, 13.311, 6.496], [12.289, 7.7, 12.424], [1.25, 7.88, 3.719], [12.156, 8.157, 3.248], [12.113, 9.105, 10.339], [1.259, 11.431, 8.024], [0.915, 8.327, 11.117], [8.412, 13.419, 9.433], [11.846, 6.744, 5.806], [1.592, 6.223, 9.732], [1.464, 6.279, 1.743], [4.087, 2.033, 11.012], [5.212, 13.415, 11.97], [6.074, 0.141, 5.524], [0.546, 0.201, 11.55], [11.938, 5.209, 12.538], [6.521, 1.438, 10.568]], "Zr": [[12.718, 6.242, 10.191], [0.464, 0.359, 8.829], [11.342, 6.725, 1.023], [13.121, 5.941, 3.618], [0.27, 11.112, 10.584], [0.791, 8.695, 8.638], [2.334, 3.975, 10.934], [0.432, 6.178, 7.101], [2.517, 10.053, 12.385], [3.62, 10.6, 8.637], [6.484, 0.896, 7.975], [12.341, 11.011, 7.712], [2.933, 12.837, 10.585], [6.14, 11.893, 9.941], [11.238, 7.979, 8.289], [3.237, 1.753, 8.498], [0.93, 6.302, 12.703], [0.387, 8.555, 1.285], [0.424, 3.016, 6.933]]}}, "notes_on_the_results": {"known_limit": "A later test found that the cells of amorphous Ca₄₅Ni₂₂Zr₂₀B₁₃ have partly unmixed. On average, Ca is 83% of the atoms in a cell's richer half and 25% in the other, where a random mix would give about 54% and 36%. The means over the cells may therefore depend on their size, and needn't be a uniform film's."}, "run_times": ["tight r²SCAN relaxation in our DFT code, 6 runs (95 to 101 atoms): 66 to 203 s each on 16 vCPUs (AMD EPYC).", "r²SCAN relaxations in our DFT code at a strain of each sign, 24 runs (95 to 101 atoms): 97 to 590 s each on 16 vCPUs (AMD EPYC, Intel Xeon)."]}